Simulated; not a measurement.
{"formula": "La5Sb3", "space_group": "P6_3/mcm", "property": "plasma frequency and Fermi velocity", "method": {"name": "r²SCAN+rVV10", "program": "The DFT code and BoltzTraP2 26.3.1", "known_error": "In our tests on 28 metals, its plasma frequencies missed the measured ones by 13% in the median and were mostly too high, most of all in the magnets Fe and FeSn, at 1.7 and 2.6 times the measured."}, "notes": ["BoltzTraP2 interpolated the bands from 600 irreducible k-points. The sums over the Fermi surface are at 300 K, without spin–orbit coupling. The plasma frequency is Drude's, unscreened. All electrons are taken to have one mean free path λ, which isn't calculated. Correlations that make electrons heavier are left out.", "These are the figures of the magnetic order that is given, and can change much with that order."], "caution": "The crystal's structure or ground state is in some doubt; see the notes after the results.", "structure": {"cell": {"a": 9.542, "c": 6.631}, "sites": [["La", "4d", "1/3", "2/3", 0], ["La", "6g", 0.2549, 0, 0.25], ["Sb", "6g", 0.6167, 0, 0.25]], "relaxed_in": "r²SCAN+rVV10", "starting_structure": "a calculated one from the Materials Project"}, "values": {"plasma_frequency_eV": 2.41, "rms_fermi_velocity_1e5_m_per_s": 3.13, "resistivity_times_mean_free_path_1e-16_ohm_m2": 30.9, "lowest_plasma_frequency_eV": 1.86, "highest_plasma_frequency_eV": 3.25, "resistivity_times_mean_free_path_along_best_axis_1e-16_ohm_m2": 18.1, "resistivity_times_mean_free_path_along_worst_axis_1e-16_ohm_m2": 47.5, "spin_polarisation_of_current_percent": 42}, "ground_state": {"method": "r²SCAN+rVV10", "program": "dft", "energy_above_hull_meV_per_atom": 12, "magnetic_order": "ferromagnetic", "kind_of_order_is_decided_in_this_method": false}, "notes_on_the_results": {"notes": ["The plasma frequency is 1.86 eV in the ab plane and 3.25 along c, with a root mean square of 2.41.", "The resistivity times λ is 47.5 × 10⁻¹⁶ Ω m² in the ab plane and 18.1 along c, with a harmonic mean of 30.9.", "The mean plasma frequency is 2.03 eV for the majority spin and 1.30 eV for the minority spin, which add in squares. In these sums the two spins have 0.29 and 0.46 states per eV and atom, with root-mean-square velocities of 4.24 and 2.16 × 10⁵ m/s. With one relaxation time, the current's spin polarisation is 42%, in favour of the majority spin.", "The remaining notes are on the crystal's structure and ground state.", "Learned potentials relaxed some other structures of this formula and put them higher, and DFT didn't calculate them, so one may still be lower.", "The magnetic order is undecided, since the lowest states are too close to rank with confidence. DFT often gives a metal weak moments that the real one lacks, so this one's may not be real."]}, "run_times": {"this_property": ["r²SCAN+rVV10 single point with band energies, 9 runs (16 atoms, 288 k-points, spin-polarised): from 55 s (bands at 20 k-points) to 3.2 min (bands at 600 k-points) on 16 vCPUs (AMD EPYC), summing to 18 min.", "BoltzTraP2, band interpolation and Boltzmann transport, 5 runs (16 atoms): from 6 s (19 bands, 20 irreducible k-points) to 11 s (20 bands, 600 irreducible k-points) on 4 vCPUs, summing to 36 s.", "Together these used 4.8 vCPU-hours."]}}